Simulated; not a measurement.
{"formula": "Cs3K2CuSb2", "space_group": "R-3m", "property": "spin–orbit splittings at the band edges", "method": {"name": "r²SCAN with spin–orbit coupling", "program": "dft", "known_error": "In our tests on 11 semiconductors with no atom heavier than tellurium, r²SCAN's split-off energies were typically 5% under the measured ones (in Carrier and Wei, arXiv:cond-mat/0403409), while its gaps are usually too narrow, and its spin splittings have had only one test against measurement (Sakano et al., arXiv:1205.3005)."}, "notes": ["The bands, and so the gap, were made self-consistent with spin–orbit coupling, with no atom moved.", "The crystal has an inversion, which with time reversal keeps every level twofold, so no band's spins are split.", "Coordinates of k are in the reciprocal axes of the conventional cell.", "The remaining notes are on the crystal's structure and ground state.", "The gap in r²SCAN+rVV10 is typically 20 to 30% too narrow, by our tests.", "With spin–orbit coupling a gap in r²SCAN+rVV10 is usually too narrow, so it needn't be nearer the real one than the gap without."], "values": {"r²SCAN_gap_without_the_coupling_eV": 1.72, "r²SCAN_gap_with_the_coupling_eV": 1.58, "valence_top_at": "zone-boundary point k = (0, 0, 1.5)", "conduction_bottom_at": "Γ", "valence_spin_splitting_meV": 0, "valence_spin_splitting_coefficient_α_eV_Å": 0, "conduction_spin_splitting_meV": 0, "conduction_spin_splitting_coefficient_α_eV_Å": 0}, "structure": {"cell": {"a": 6.176, "c": 28.264}, "sites": [["Cs", "3a", 0, 0, 0], ["Cs", "6c", 0, 0, 0.142], ["K", "6c", 0, 0, 0.2854], ["Cu", "3b", 0, 0, 0.5], ["Sb", "6c", 0, 0, 0.4118]], "relaxed_in": "r²SCAN+rVV10", "starting_structure": "a calculated one from the Open Quantum Materials Database"}, "ground_state": {"method": "r²SCAN+rVV10", "program": "dft", "energy_above_hull_meV_per_atom": 0, "magnetic_order": "none"}, "notes_on_the_results": {"notes": ["Without the coupling, neither edge is a threefold level that lies clear of the other bands, so no split-off energy is given."]}, "run_times": {"this_property": ["r²SCAN single point, 2 runs (8 atoms): 7 s (32 k-points) and 16 s (196 k-points) on 4 vCPUs (Intel Xeon).", "r²SCAN single point with band energies, 2 runs (8 atoms, 32 k-points): 8 s (bands at 6 k-points) and 17 s (bands at 39 k-points) on 4 vCPUs (Intel Xeon).", "r²SCAN+SOC single point with band energies (8 atoms, 32 k-points, with a search for the band edges over many further k-points): 7 s on 16 vCPUs (AMD EPYC).", "Together these used 5.1 vCPU-minutes."]}}